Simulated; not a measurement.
{"material": "P4₂/mnm MoO₂(100) on P4/mmm CuAu(101)", "family": "joints between two conductors", "design": {"substrate": "CuAu", "film": "MoO2 P4_2/mnm", "fit": 1}, "method": "One abrupt interface between two stoichiometric slabs in vacuum, at 0 K, with the film strained to the substrate. Indices are on the axes of each space group's standard setting. Each crystal was relaxed beforehand in r²SCAN+rVV10 in VASP. The learned potential PET-MAD ranked its faces and endings, and with D3 chose the arrangement, and but for magnetic metals and some other magnets set the film's thinning and inner displacements and each slab's far face, which DFT holds as they are. r²SCAN+rVV10 in our DFT code (PAW, 480 eV, dipole correction) relaxed up to 6 Å on each side of the interface, and the same atoms of each slab alone, for up to three pairs of endings. The values are those of the pair with the highest work of separation less the cost of its two cuts, which is the potential's less what the bare slabs gain in DFT.", "check_against_measurements": {"summary": "The works were compared with published values for 30 pairs. The 6 pairs of solid elements, whose values rest on estimated surface energies, were 0.27 J/m² off (root mean square), but the 24 of a metal on a carbide, nitride or boride, mostly measured as liquid drops and then raised by 28% (the median by which the solid metals' calculated surface energies exceed their liquids' measured surface tensions), were 1.3 J/m² too high on average, and their differences hardly beat predicting none (1.15 against 1.26 J/m²). The work functions of 41 faces, nearly all of elements, were 0.31 eV off, and 0.11 eV too low on average. Works between other compounds, and the distance, are unchecked. About a fifth of the library was added after this comparison: most of its magnets, ordered alloys and semimetals, every crystal of over 24 atoms, and those with Pr, Nd or a noble gas.", "properties": {"work of separation": {"bar": "missed, with an error in a change of 1.18 J/m², against a bar of 0.45 and 1.44 for predicting no change", "least_change_taken_as_resolved": "1.45 J/m²"}, "contact potential": {"bar": "missed, with an error in a change of 0.41 eV, against a bar of 0.30 and 0.82 for predicting no change", "least_change_taken_as_resolved": "0.45 eV"}}}, "warnings": ["MoO₂ is taken to have no magnetic order, and so has no spin here, whether or not r²SCAN would give it a moment.", "Nothing tests how far the two crystals would react in time, or whether this interface could be grown. Other faces, endings or oxygen contents can give very different values."], "caution": "Some of these results are doubtful; see the notes after them.", "substrate": {"formula": "CuAu", "space_group": "P4/mmm", "face": "(101)", "cells_in_the_ending": 1, "outer_planes_before_relaxing": "CuAu, CuAu at 2.2 Å", "on_the_relaxed_bare_face": "each element's outermost atom lies at a depth of 0.0 Å for Au and 0.1 Å for Cu", "bare_work_function_eV": 5.05}, "film": {"formula": "MoO2", "space_group": "P4_2/mnm", "face": "(100)", "cells_in_the_ending": 1, "outer_planes_before_relaxing": "O, Mo at 1.1 Å, O at 2.1 Å, O at 2.5 Å", "on_the_relaxed_bare_face": "each element's outermost atom lies at a depth of 0.0 Å for O and 1.3 Å for Mo", "note": "The lattice lengths are the unstrained crystal's, and the bare levels the strained film's.", "bare_work_function_eV": 5.58}, "fit": "5 cells of MoO₂(100) on 5 of CuAu(101), with [012] along [12-1], in 65.0 Å² and 135 atoms; the film is strained by +2.0% and −4.0% in the plane and +1.6% along its normal", "values": {"work_of_separation_J_per_m2": 0.77, "shortest_distance_across_A": 1.94, "contact_potential_eV": 0.53}, "standard_errors": {}, "definitions": {"work_of_separation_J_per_m2": "The energy to part the interface into two relaxed slabs, with the film still strained.", "shortest_distance_across_A": "The shortest distance between an atom of the substrate and one of the film.", "contact_potential_eV": "The film's work function less the substrate's, on the bare faces that join."}, "search": ["the learned potential PET-MAD, with D3's dispersion, relaxed 32 placings, and has a work of separation of 0.62 J/m² for this one", "CuAu ends, before relaxing and in one cell of its face, in CuAu, CuAu at 2.2 Å", "MoO₂ ends, before relaxing and in one cell of its face, in O, Mo at 1.1 Å, O at 2.1 Å, O at 2.5 Å", "CuAu's (101) is (111) on the fcc-like axes that are often used for it"], "other_endings": [], "bonding": "shortest distance across 1.94 Å (O–Cu, the film's atom first); contacts within 1.17 times their covalent radii and 0.7 Å of both atoms' shortest: O–Cu 4.6 per nm² at 1.94–2.09 Å, Mo–Au 1.5 per nm² at 2.96 Å", "structure": {"cell_A": [[-5.796, 4.488, 0.0], [-2.898, -8.976, 0.0], [0.0, 0.0, 40.32]], "symbols": "Cu Au Cu Au Cu Au Cu Au Cu Au Cu Au Cu Au Cu Au Cu Au Cu Au Cu Au Cu Au Cu Au Cu Au Cu Au Cu Au Cu Au Cu Au Cu Au Cu Au Cu Au Cu Au Cu Au Cu Au Cu Au Cu Au Cu Au Cu Au Cu Au Cu Au O Mo O O Mo O O Mo O O Mo O O Mo O O Mo O O Mo O O Mo O O Mo O O Mo O O Mo O O Mo O O Mo O O Mo O O Mo O O Mo O O Mo O O Mo O O Mo O O Mo O O Mo O O Mo O O Mo O O Mo O O Mo O", "substrate_atoms": 60, "positions_from_the_learned_potential_A": [[-5.8, -0.55, 7.47], [-4.35, -2.82, 7.38], [-5.8, -3.08, 9.6], [-4.35, -0.84, 9.67], [-5.8, -1.13, 11.84], [-4.35, -3.37, 11.84], [-5.76, -3.74, 14.06], [-4.33, -1.5, 14.05], [-5.81, -1.89, 16.19], [-4.32, -4.14, 16.34], [-5.85, -4.28, 18.47], [-4.43, -2.01, 18.38], [-5.8, 3.94, 7.47], [-4.35, 1.67, 7.38], [-5.8, 1.41, 9.6], [-7.24, -5.33, 9.67], [-5.8, 3.36, 11.84], [-4.35, 1.12, 11.84], [-5.8, 0.74, 14.08], [-4.36, 3.0, 14.02], [-5.81, 2.6, 16.22], [-4.32, 0.35, 16.26], [-5.75, 0.2, 18.45], [-4.34, 2.41, 18.35], [-2.9, -0.55, 7.47], [-1.45, -2.82, 7.38], [-2.9, -3.08, 9.6], [-1.45, -0.84, 9.67], [-2.9, -1.13, 11.84], [-1.45, -3.37, 11.84], [-2.91, -3.75, 14.08], [-1.46, -1.51, 14.04], [-2.86, -1.9, 16.3], [-1.47, -4.12, 16.3], [-2.96, -4.18, 18.68], [-1.3, -2.07, 18.55], [-5.8, -5.04, 7.47], [-4.35, -7.31, 7.38], [-2.9, 1.41, 9.6], [-4.35, -5.33, 9.67], [-5.8, -5.61, 11.84], [-1.45, 1.12, 11.84], [-2.91, 0.75, 14.04], [-4.35, -5.98, 14.02], [-5.8, -6.36, 16.18], [-1.49, 0.36, 16.25], [-2.87, 0.07, 18.59], [-4.32, -6.53, 18.33], [-2.9, -5.04, 7.47], [-7.25, -2.82, 7.38], [-2.9, -7.57, 9.6], [-7.24, -0.84, 9.67], [-2.9, -5.61, 11.84], [-7.24, -3.37, 11.84], [-2.92, -8.23, 14.05], [-7.24, -1.5, 14.02], [-2.91, -6.4, 16.17], [-7.23, -4.12, 16.22], [-2.9, -8.8, 18.36], [-7.31, -1.95, 18.32], [-6.5, -1.48, 32.94], [-6.41, -2.87, 31.63], [-3.2, -0.86, 30.78], [-5.16, -2.64, 30.29], [-4.41, -1.08, 29.17], [-3.07, -2.2, 28.18], [-5.69, -1.32, 27.77], [-6.42, -2.87, 26.7], [-3.13, -0.86, 25.67], [-5.2, -2.65, 25.24], [-4.35, -1.22, 24.21], [-2.98, -2.22, 23.08], [-5.64, -1.35, 22.6], [-6.41, -3.0, 21.81], [-2.72, -0.62, 20.6], [-5.92, -4.17, 32.94], [-5.84, -5.56, 31.63], [-2.62, -3.56, 30.78], [-4.58, -5.33, 30.29], [-3.83, -3.77, 29.17], [-2.49, -4.9, 28.18], [-5.11, -4.01, 27.77], [-5.85, -5.57, 26.7], [-2.55, -3.54, 25.72], [-4.53, -5.33, 25.19], [-3.79, -3.65, 24.25], [-2.44, -4.85, 23.27], [-4.92, -3.98, 22.64], [-5.77, -5.55, 21.8], [-2.58, -3.72, 20.59], [-1.28, -3.27, 32.94], [-6.99, -0.18, 31.63], [-3.78, 1.83, 30.78], [-5.74, 0.05, 30.29], [-4.99, 1.62, 29.17], [-3.65, 0.49, 28.18], [-6.27, 1.38, 27.77], [-7.0, -0.18, 26.7], [-3.72, 1.87, 25.68], [-5.69, 0.05, 25.15], [-5.02, 1.75, 24.25], [-3.71, 0.5, 23.24], [-6.17, 1.42, 22.66], [-7.11, -0.09, 21.8], [-2.9, 1.97, 20.5], [-1.86, -0.58, 32.94], [-1.78, -1.97, 31.63], [-7.25, -4.45, 30.78], [-6.32, 2.75, 30.29], [-5.57, 4.31, 29.17], [-4.23, 3.18, 28.18], [-1.05, -0.42, 27.77], [-1.79, -1.98, 26.7], [-7.19, -4.46, 25.67], [-0.59, -1.75, 25.24], [-5.56, 4.24, 24.21], [-4.17, 3.2, 23.12], [-1.01, -0.43, 22.53], [-1.78, -2.15, 21.6], [-6.27, -4.29, 20.37], [-5.34, -6.86, 32.94], [-2.36, 0.72, 31.63], [-2.04, -6.25, 30.78], [-4.0, -8.03, 30.29], [-3.25, -6.46, 29.17], [-7.71, -3.1, 28.18], [-4.53, -6.7, 27.77], [-2.37, 0.72, 26.7], [-7.76, -1.74, 25.67], [-4.01, -8.04, 25.21], [-3.19, -6.51, 24.27], [-7.66, -3.18, 23.15], [-4.36, -6.68, 22.65], [-2.47, 0.75, 21.92], [-7.25, -1.7, 20.67]], "relaxed_positions_A": [[-5.8, -0.55, 7.47], [-4.35, -2.82, 7.38], [-5.8, -3.08, 9.6], [-4.35, -0.84, 9.67], [-5.8, -1.13, 11.84], [-4.35, -3.37, 11.84], [-5.77, -3.77, 14.07], [-4.33, -1.54, 14.06], [-5.85, -1.95, 16.18], [-4.33, -4.18, 16.33], [-5.86, -4.29, 18.44], [-4.46, -2.02, 18.35], [-5.8, 3.94, 7.47], [-4.35, 1.67, 7.38], [-5.8, 1.41, 9.6], [-7.24, -5.33, 9.67], [-5.8, 3.36, 11.84], [-4.35, 1.12, 11.84], [-5.79, 0.7, 14.1], [-4.36, 2.97, 14.01], [-5.83, 2.53, 16.2], [-4.35, 0.28, 16.31], [-5.78, 0.2, 18.57], [-4.35, 2.39, 18.34], [-2.9, -0.55, 7.47], [-1.45, -2.82, 7.38], [-2.9, -3.08, 9.6], [-1.45, -0.84, 9.67], [-2.9, -1.13, 11.84], [-1.45, -3.37, 11.84], [-2.91, -3.79, 14.08], [-1.46, -1.54, 14.04], [-2.85, -1.95, 16.29], [-1.47, -4.17, 16.32], [-2.96, -4.17, 18.66], [-1.31, -2.07, 18.56], [-5.8, -5.04, 7.47], [-4.35, -7.31, 7.38], [-2.9, 1.41, 9.6], [-4.35, -5.33, 9.67], [-5.8, -5.61, 11.84], [-1.45, 1.12, 11.84], [-2.91, 0.72, 14.06], [-4.35, -6.02, 14.04], [-5.83, -6.42, 16.17], [-1.5, 0.3, 16.29], [-2.89, 0.05, 18.6], [-4.32, -6.54, 18.29], [-2.9, -5.04, 7.47], [-7.25, -2.82, 7.38], [-2.9, -7.57, 9.6], [-7.24, -0.84, 9.67], [-2.9, -5.61, 11.84], [-7.24, -3.37, 11.84], [-2.92, -8.26, 14.06], [-7.24, -1.52, 14.01], [-2.89, -6.45, 16.16], [-7.26, -4.19, 16.23], [-2.88, -8.8, 18.43], [-7.31, -1.95, 18.36], [-6.51, -1.44, 32.85], [-6.43, -2.83, 31.54], [-3.21, -0.83, 30.69], [-5.17, -2.6, 30.2], [-4.42, -1.04, 29.08], [-3.08, -2.17, 28.09], [-5.7, -1.28, 27.68], [-6.44, -2.84, 26.61], [-3.15, -0.84, 25.58], [-5.21, -2.62, 25.15], [-4.36, -1.2, 24.1], [-2.94, -2.15, 23.02], [-5.62, -1.32, 22.44], [-6.45, -2.95, 21.71], [-2.91, -0.6, 20.59], [-5.93, -4.13, 32.85], [-5.85, -5.52, 31.54], [-2.63, -3.52, 30.69], [-4.59, -5.29, 30.2], [-3.84, -3.73, 29.08], [-2.5, -4.86, 28.09], [-5.12, -3.97, 27.68], [-5.86, -5.53, 26.61], [-2.57, -3.5, 25.63], [-4.55, -5.3, 25.09], [-3.79, -3.6, 24.14], [-2.41, -4.8, 23.2], [-4.92, -3.94, 22.57], [-5.72, -5.53, 21.76], [-2.76, -3.7, 20.59], [-1.29, -3.24, 32.85], [-7.01, -0.14, 31.54], [-3.79, 1.87, 30.69], [-5.75, 0.09, 30.2], [-5.0, 1.65, 29.08], [-3.66, 0.53, 28.09], [-6.28, 1.41, 27.68], [-7.02, -0.14, 26.61], [-3.75, 1.9, 25.59], [-5.72, 0.07, 25.06], [-5.05, 1.79, 24.13], [-3.69, 0.54, 23.17], [-6.17, 1.44, 22.56], [-7.14, -0.04, 21.65], [-2.79, 2.0, 20.43], [-1.87, -0.54, 32.85], [-1.79, -1.93, 31.54], [-7.27, -4.42, 30.69], [-6.33, 2.78, 30.2], [-5.58, 4.35, 29.08], [-4.24, 3.22, 28.09], [-1.06, -0.38, 27.68], [-1.8, -1.94, 26.61], [-7.21, -4.43, 25.59], [-0.6, -1.71, 25.15], [-5.57, 4.26, 24.1], [-4.14, 3.22, 23.05], [-0.97, -0.39, 22.38], [-1.78, -2.17, 21.47], [-6.27, -4.27, 20.34], [-5.35, -6.83, 32.85], [-2.37, 0.76, 31.54], [-2.05, -6.21, 30.69], [-4.01, -7.99, 30.2], [-3.27, -6.42, 29.08], [-7.72, -3.06, 28.09], [-4.54, -6.66, 27.68], [-2.38, 0.75, 26.61], [-7.78, -1.72, 25.61], [-4.01, -8.01, 25.12], [-3.18, -6.46, 24.16], [-7.61, -3.14, 23.13], [-4.29, -6.67, 22.53], [-2.46, 0.76, 21.83], [-7.61, -1.79, 20.76]], "largest_force_eV_per_A": 0.037}, "notes_on_the_results": {"warnings": ["The calculated cell of CuAu differs in shape from its measured one by over 5%, so the fit and the strains may not be the real crystal's."]}, "run_times": ["structure search with the learned potential PET-MAD and D3 (135 atoms): 362 s on 16 vCPUs (AMD EPYC).", "r²SCAN+rVV10 relaxation of a slab in our DFT code, 4 runs (60 to 135 atoms): 43 to 912 s each on 16 vCPUs (AMD EPYC).", "r²SCAN+rVV10 single point of a slab in our DFT code, 3 runs (60 to 135 atoms): 99 to 543 s each on 16 vCPUs (AMD EPYC)."]}